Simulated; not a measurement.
{"formula": "NaZnHSe", "space_group": "R-3m", "property": "band gap", "method": {"name": "HSE06, without phonons or spin–orbit coupling, but for the values that name the coupling", "program": "dft", "known_error": "In our tests on 150 semiconductors to which it gave 1 to 4 eV, HSE06 missed the measured gap by 0.3 eV on average, and was up to about 1 eV too narrow in ionic ones."}, "structure": {"cell": {"a": 3.957, "c": 32.312}, "sites": [["Na", "3a", 0, 0, 0], ["Na", "3b", 0, 0, 0.5], ["Zn", "6c", 0, 0, 0.2425], ["H", "6c", 0, 0, 0.1928], ["Se", "6c", 0, 0, 0.3941]], "relaxed_in": "r²SCAN", "starting_structure": "a calculated one from the Alexandria database"}, "values": {"band_gap_eV": 3.29, "gap_type": "direct", "valence_top_at": "Γ", "conduction_bottom_at": "Γ", "least_direct_gap_eV": 3.29, "band_gap_with_spin_orbit_eV": 3.25}, "ground_state": {"method": "r²SCAN", "program": "dft", "energy_above_hull_meV_per_atom": 0, "band_gap_eV": 2.75, "magnetic_order": "none"}, "notes_on_the_results": {"notes": ["The gap with spin–orbit coupling is HSE06's, less the 0.04 eV that the coupling takes from the gap in r²SCAN on this structure."]}, "run_times": {"this_property": ["HSE06 single point with band energies (8 atoms, 100 k-points, bands at 3 k-points): 11 s on 16 vCPUs (AMD EPYC).", "r²SCAN+SOC single point with band energies (8 atoms, 100 k-points, with a search for the band edges over many further k-points): 7 s on 16 vCPUs (Intel Xeon).", "Together these used 4.8 vCPU-minutes.", "Of these, the runs added for a study of the band edges with spin–orbit coupling (methods run: r²SCAN+SOC) used 1.9 vCPU-minutes.", "A calculation may also rest on runs that weren't added for it."]}}